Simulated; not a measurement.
{"formula": "Ba2DyReO6", "space_group": "Fm-3m", "property": "magnetic ground state among collinear orders", "method": {"name": "r²SCAN", "program": "our DFT code", "known_error": "On oxides and halides that come out as metals without a U in our tests, it told rightly whether a magnet has a net moment or is an antiferromagnet in 25 of 44, and gave moments to 32 of 38 that have no magnetic order. Its competing phases and elements may have used one too. Put on one zero, their energies agreed within 0.13 meV per atom in nine of ten, but about one magnetic run in fifty ended in another state."}, "notes": ["The moments are spins alone, and a site's is that within a sphere whose radius is about 0.4 of its atom's shortest bond. That holds only a third to three quarters of a 4d or 5d ion's spin.", "The values with spin–orbit coupling rest on a further run, with no atom moved and the spins started along c. All the others leave it out. That run, and the one without it on the same k-points, are VASP's in r²SCAN, since our DFT code can't add it with our PAW files that hold 4f electrons in the core. VASP's hold them there too.", "Dy is calculated as trivalent, with its 4f electrons held in the core, so their moment and levels are left out. Its PAW file is pslibrary's, regenerated with an added f projector that was set by agreement with VASP.", "Without a U, r²SCAN can turn an insulating oxide or halide with moments into a metal.", "The ground state's values with spin–orbit coupling are our DFT code's without it, plus the changes that VASP finds in r²SCAN, since our DFT code can't add it with our PAW files that hold 4f electrons in the core.", "The magnetic orders were compared without spin–orbit coupling, which is strong on Re, and can change which is lowest.", "r²SCAN can give a metal moments that are too large, or that the real one lacks, and can choose the wrong order."], "caution": "Some of these results are doubtful; see the notes after them.", "structure": {"cell": {"a": 8.381}, "sites": [["Ba", "8c", 0.25, 0.25, 0.25], ["Dy", "4a", 0, 0, 0], ["Re", "4b", 0.5, 0.5, 0.5], ["O", "24e", 0.2657, 0, 0]], "relaxed_in": "r²SCAN", "starting_structure": "a calculated one from the Open Quantum Materials Database"}, "values": {"magnetic_order_without_4f_moments": "antiferromagnetic", "kind_of_order_is_decided_in_this_method": true, "net_moment_without_4f_moments_μB_per_formula_unit": 0.0, "site_moments_without_4f_moments_μB": {"Re": [0.86, -0.86]}, "with_spin_orbit": {"sizes_of_spin_moments_without_4f_moments_μB": {"Re": 0.85}}, "without_it_on_the_same_k_points": {"sizes_of_spin_moments_without_4f_moments_μB": {"Re": 0.88}}, "list_of_orders": [{"order": "the ground state's order (spins opposed in half of the Re–Re pairs at 5.93 Å)", "energy_meV_per_magnetic_atom": -1.3}, {"order": "parallel spins", "energy_meV_per_magnetic_atom": 0}, {"order": "spins opposed in 1/3 of the Re–Re pairs at 5.93 Å", "energy_meV_per_magnetic_atom": 15.5}, {"order": "spins opposed in 2/3 of the Re–Re pairs at 5.93 Å", "energy_meV_per_magnetic_atom": 34}]}, "ground_state": {"method": "r²SCAN", "program": "our DFT code", "energy_above_hull_meV_per_atom": 0}, "notes_on_the_results": {"notes": ["By their coarse meshes of k-points, the list's energies can be several meV off.", "Spins are opposed in half of the Re–Re pairs at 5.93 Å and in all at 8.38 Å. The spins form alternating (111) layers, 4.8 Å apart.", "This is the lowest state found from nine collinear starts. The list's distances and energies, per Re, are from rougher runs with fewer k-points, on the structure relaxed from parallel spins. With the two compared states relaxed and with the full k-points, this state lies 9.5 meV per Re below parallel spins. The list leaves out the state without moments, which lies at +325.", "The Re ions lie on a symmetry axis and, by a rough count from the net moment, may have their d level partly filled. Uniform strains that split it led to no clearly lower state, but no run started from a Jahn–Teller distortion that alternates from ion to ion. So r²SCAN could have missed a gap that needs such a distortion, or an order of the orbitals or charges.", "Spin–orbit coupling takes the ground state's density of states at the Fermi level from 0.41 to 0.29 per eV per atom."]}}